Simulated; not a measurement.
{"formula": "PbIn2NpCl8", "space_group": "P2/m", "property": "magnetic ground state among collinear orders", "method": {"name": "r²SCAN+U (U = 1 eV on Np)", "program": "dft", "known_error": "Our tests don't give its error for the magnetic order of a compound of Np or Pu, and it can choose the wrong order, or give one to a crystal that really has none."}, "notes": ["The moments are spins alone, and a site's is that within a sphere whose radius is about 0.4 of its atom's shortest bond.", "A label such as Cl2 counts that element's sites, in the structure's order.", "The values with spin–orbit coupling rest on a further run, with no atom moved and the spins started along c. All the others leave it out. A small change in an actinide's spin doesn't show that the coupling matters little.", "The moments on neptunium are the spins alone, without the orbital moment, which opposes the spin and is usually as large or larger. The real moments on neptunium, and their order, may be quite different, or they may vanish."], "caution": "Some of these results are doubtful; see the notes after them.", "values": {"magnetic_order": "antiferromagnetic", "kind_of_order_is_decided_in_this_method": false, "net_moment_μB_per_formula_unit": 0.0, "site_moments_μB": {"Np": [2.88, -2.88], "Cl2": [0.03, -0.03]}, "with_spin_orbit": {"sizes_of_spin_moments_μB": {"Np": 2.73}}, "without_it_on_the_same_k_points": {"sizes_of_spin_moments_μB": {"Np": 2.88}}, "list_of_orders": [{"order": "the ground state's order (spins opposed in all of the Np–Np pairs at 6.59 Å, none at 7.31 Å and all at 8.60 Å)", "energy_meV_per_magnetic_atom": -0.6}, {"order": "spins opposed in all of the Np–Np pairs at 6.59 Å, none at 7.31 Å and none at 8.60 Å", "energy_meV_per_magnetic_atom": -0.6}, {"order": "spins opposed in all of the Np–Np pairs at 6.59 Å, all at 7.31 Å and none at 8.60 Å", "energy_meV_per_magnetic_atom": -0.6}, {"order": "spins opposed in all of the Np–Np pairs at 6.59 Å, all at 7.31 Å and all at 8.60 Å", "energy_meV_per_magnetic_atom": -0.5}, {"order": "parallel spins", "energy_meV_per_magnetic_atom": 0}]}, "structure": {"cell": {"a": 7.314, "b": 8.6, "c": 6.59, "beta": 94.27}, "sites": [["Pb", "1a", 0, 0, 0], ["In", "2l", 0.5, 0.2469, 0.5], ["Np", "1b", 0, 0.5, 0], ["Cl", "2m", 0.2497, 0, 0.3564], ["Cl", "2n", 0.1881, 0.5, 0.3429], ["Cl", "4o", 0.2116, 0.2727, 0.8743]], "relaxed_in": "r²SCAN+U (U = 1 eV on Np)", "starting_structure": "a calculated one from the Alexandria database"}, "ground_state": {"method": "r²SCAN+U", "program": "dft", "energy_above_hull_meV_per_atom": 134}, "notes_on_the_results": {"notes": ["By their coarse meshes of k-points, the list's energies can be several meV off.", "The lowest orders that were compared lie within 1 meV per magnetic atom of each other, so in this method the crystal would order only below about 10 K, if at all, unless other pairs of spins couple more strongly.", "The magnetic order is undecided, since the lowest states are too close to rank with confidence. One of them has a net moment of 3.0 μB per formula unit, and the values are for another. Spins are opposed in all of the Np–Np pairs at 6.59 Å and in none at 7.31 Å. The spins form alternating (011) layers, 5.2 Å apart. With its spins parallel, the net moment is 3.00 μB per formula unit, which counts the spin outside the spheres too.", "This is the lowest state found from 13 collinear starts. The list's distances and energies, per Np, are from rougher runs with fewer k-points, on the structure relaxed from parallel spins. With the full k-points, and relaxed only where that promised a gain, this state lies 0.4 meV per Np below parallel spins. Relaxing this order promised next to no gain, so its structure is the one to which the parallel start relaxed. The gap depends on the order: in r²SCAN+U and on the same k-points, another state, with a net moment of 3.0 μB per formula unit, has a gap that is 0.08 eV narrower. The list leaves out further states, from −0.3 up.", "The electrons with a U may settle in several states, and this is the lowest that a search found in this cell."]}}